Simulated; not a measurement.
{"formula": "Ce7TcBr12", "space_group": "R-3", "property": "relaxed structure and formation energy", "method": {"name": "r²SCAN+U (U = 1 eV on Ce)", "program": "dft", "known_error": "On oxides and halides of Ce and uranium in our tests, it missed measured formation enthalpies by 0.04 eV per atom on average."}, "notes": ["A learned potential took the relaxation's first steps, and DFT finished it. No distortion of lower symmetry was looked for, except any that an order of spins or orbitals brings, so the crystal may be unstable against one.", "The hull is built from a list of measured and predicted phases of these elements, in the same method. Most of those were relaxed by a learned potential and then loosely by DFT, which in a few left the potential's cell as it was.", "The energies of the metals with a U, and of O₂, F₂ and Cl₂, each have a shift that is fitted to measured formation enthalpies.", "The density takes Tc's mass number as 98.", "The states at the Fermi level are averaged over about 0.1 eV.", "A label such as Ce1 counts that element's sites, in the structure's order.", "The formation energy is relative to Ce's fitted energy, hcp Tc and solid Br₂.", "Our list of phases has no other structure of this formula, so none was compared.", "Technetium has no stable isotope, so this crystal is radioactive.", "The electrons with a U may settle in several states, and this is the lowest that a search found in this cell. The moment on Ce is the spin alone, without the orbital moment, which opposes the spin and is usually larger.", "r²SCAN+U can choose the wrong magnetic order, or give one to a crystal that really has none."], "caution": "Some of these results are doubtful; see the notes after them.", "values": {"formation_energy_eV_per_atom": -1.898, "energy_above_hull_meV_per_atom": 0, "band_gap_eV": 0.0, "states_at_fermi_level_per_eV_per_atom": 0.41, "unenhanced_sommerfeld_coefficient_mJ_per_K2_per_mol_of_atoms": 0.96, "density_g_per_cm3": 4.59, "volume_Å3_per_atom": 36.85, "magnetic_order": "antiferromagnetic", "kind_of_order_is_decided_in_this_method": true, "net_moment_μB_per_formula_unit": 0.0, "dimensions_of_bonding": 3, "is_polar": false, "nearest_neighbours_Å": {"Ce–Tc": 2.79, "Ce–Br": 3.02}, "neighbours": {"Ce1": "6 Br at 3.02 Å [CeBr₆ octahedron]", "Ce2": "1 Tc at 2.79 Å, 5 Br at 3.03 to 3.21 Å and 4 Ce (2 at 3.93 and 2 at 3.97 Å)", "Tc": "6 Ce at 2.79 Å [octahedron]", "Br1": "3 Ce (1 at 3.03, 1 at 3.04 and 1 at 3.21 Å)", "Br2": "3 Ce (1 at 3.02, 1 at 3.08 and 1 at 3.11 Å)"}, "lowest_mixture_of_other_formulas": [{"formula": "CeBr2", "space_group": "P6_3/mmc", "share_of_atoms": 0.9, "formation_energy_eV_per_atom": -2.057, "structure_is_by_analogy": true}, {"formula": "Ce", "share_of_atoms": 0.05}, {"formula": "Tc", "share_of_atoms": 0.05}], "energy_above_that_mixture_meV_per_atom": -47}, "structure": {"cell": {"a": 15.339, "c": 10.851}, "sites": [["Ce", "3a", 0, 0, 0], ["Ce", "18f", 0.0405, 0.1655, 0.3531], ["Tc", "3b", 0, 0, 0.5], ["Br", "18f", 0.021, 0.5826, 0.1592], ["Br", "18f", 0.0443, 0.1745, 0.8318]], "relaxed_in": "r²SCAN+U (U = 1 eV on Ce)", "before_relaxation": {"source": "a calculated one from the Alexandria database", "space_group": "R-3", "cell": {"a": 15.369, "c": 10.385}, "sites": [["Ce", "3a", 0, 0, 0], ["Ce", "18f", 0.0419, 0.1639, 0.3454], ["Tc", "3b", 0, 0, 0.5], ["Br", "18f", 0.0248, 0.5845, 0.1611], ["Br", "18f", 0.0469, 0.1797, 0.838]]}}, "notes_on_the_results": {"notes": ["Through its 6 Br, Ce1 shares edges with 6 Ce. Through its 5 Br, Ce2 shares edges with 2 Ce, and corners with 6 Ce (Ce–Br–Ce 80 to 176°). That count leaves out Tc.", "The lowest calculated mixture of competing phases rests on the fitted energy of Ce, with which that metal's compounds are usually off by 0.1 eV for each of its atoms, and seldom by over 0.3. Alloys and other metal-rich compounds of Ce are left out in r²SCAN+U, and one of them might lower the mixture.", "Occupations of the f shells' natural orbitals, out of 1 for each spin, with U = 1 eV on Ce: Ce1, majority 0.99, 0.46, 0.01 × 2, 0.00 × 3 and minority 0.01 × 3, 0.00 × 4; Ce2, majority 0.99, 0.05, 0.04 × 2, 0.01 × 3 and minority 0.02, 0.01 × 4, 0.00 × 2.", "Any gap is under 0.05 eV. Its Fermi level lies less than 0.1 eV above a gap of about 0.7 eV, with 2 electrons between them for every 40 atoms.", "The crystal comes out as a metal with its U, which suits insulators: a U favours moments, and an order of charges or orbitals that would open a gap can be missed."]}, "run_times": {"relaxation_and_ground_state": ["The learned potential PET-MAD, first guess at the structure, which DFT may not use (20 atoms): 14 s on 4 vCPUs (Intel Xeon).", "r²SCAN+U single point, with its SCF unconverged, 3 runs (spin-polarised): from 3.6 min to 9.6 min (both of those: 20 atoms, 3×3×3 k-mesh) on 16 vCPUs, summing to 21 min.", "r²SCAN+U single point, 35 runs (spin-polarised): from 57 s (20 atoms, 3×3×3 k-mesh, light settings) to 74 min (40 atoms, 16 k-points, light settings) on 16 vCPUs, summing to 6.0 h.", "r²SCAN+U single point (20 atoms, 3×3×3 k-mesh, light settings): 16 min on 4 vCPUs (Intel Xeon).", "r²SCAN+U single point (40 atoms, 80 k-points, spin-polarised): 39 min on 32 vCPUs (AMD EPYC).", "r²SCAN+U search for the lowest filling of the orbitals (20 atoms, 4 k-points, spin-polarised, light settings): 16 min on 4 vCPUs (Intel Xeon).", "r²SCAN+U search for the lowest filling of the orbitals (40 atoms, 4 k-points, spin-polarised, light settings): 15 min on 16 vCPUs (Intel Xeon).", "r²SCAN+U relaxation, 3 runs (20 atoms, spin-polarised): from 15 min (4×4×4 k-mesh, 9 steps) to 32 min (160 k-points, 2 steps) on 16 vCPUs (Intel Xeon), summing to 72 min.", "r²SCAN+U relaxation, 3 runs (spin-polarised): from 26 min (20 atoms, 4×4×4 k-mesh, 6 steps) to 1.8 h (40 atoms, 80 k-points, 6 steps) on 32 vCPUs, summing to 3.2 h.", "r²SCAN+U relaxation, with its SCF unconverged (20 atoms, 4×4×4 k-mesh, spin-polarised): 5.8 min on 16 vCPUs (Intel Xeon).", "r²SCAN+U relaxation, with its SCF unconverged (40 atoms, 80 k-points, spin-polarised): 32 min on 32 vCPUs (Intel Xeon).", "r²SCAN+U relaxation, out of memory (40 atoms, 80 k-points, spin-polarised): 11 s on 32 vCPUs (Intel Xeon).", "r²SCAN+U single point with band energies, with its SCF unconverged (40 atoms, 80 k-points, bands at 106 k-points, spin-polarised): 19 min on 32 vCPUs (AMD EPYC).", "r²SCAN+U single point with band energies (40 atoms, 80 k-points, bands at 106 k-points, spin-polarised): 19 min on 32 vCPUs (Intel Xeon).", "Together these used 289 vCPU-hours."]}}